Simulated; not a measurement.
{"formula": "Sn4TeSe4", "space_group": "I4/m", "property": "band gap", "method": {"name": "HSE06, without phonons or spin–orbit coupling, but for the values that name the coupling", "program": "dft", "known_error": "In our tests HSE06 closed several narrow gaps, of up to 0.3 eV, and an optical one of 0.75 eV. A zero can also be false where the real crystal has a lower symmetry."}, "notes": ["The calculation keeps the crystal's symmetry, so it could miss a gap that needs orbitals or charges to order, or atoms to pair."], "structure": {"cell": {"a": 9.368, "c": 5.8}, "sites": [["Sn", "8h", 0.0964, 0.3041, 0], ["Te", "2a", 0, 0, 0], ["Se", "8h", 0.1893, 0.6035, 0]], "relaxed_in": "r²SCAN+rVV10", "starting_structure": "a calculated one from the Alexandria database"}, "values": {"band_gap_eV": 0.0, "band_gap_with_spin_orbit_eV": 0.0}, "ground_state": {"method": "r²SCAN+rVV10", "program": "dft", "energy_above_hull_meV_per_atom": 61, "band_gap_eV": 0.0, "band_gap_with_spin_orbit_eV": 0.0, "magnetic_order": "none"}, "notes_on_the_results": {"notes": ["When HSE06 is made self-consistent with spin–orbit coupling, there is still no gap."]}, "run_times": {"this_property": ["HSE06 single point with band energies (9 atoms, 81 k-points, bands at 9 k-points): 31 s on 16 vCPUs (AMD EPYC).", "r²SCAN+SOC single point with band energies (9 atoms, 108 k-points, with a search for the band edges over many further k-points): 22 s on 16 vCPUs (AMD EPYC).", "HSE06+SOC single point with band energies (9 atoms, 81 k-points, bands at 3 k-points): 2.6 min on 32 vCPUs (AMD EPYC).", "r²SCAN single point, 2 runs (9 atoms): 8 s (32 k-points) and 23 s (360 k-points) on 4 vCPUs (AMD EPYC).", "r²SCAN single point with band energies (9 atoms, 180 k-points, bands at 125 k-points): 10 s on 16 vCPUs (AMD EPYC).", "Together these used 1.7 vCPU-hours."]}}